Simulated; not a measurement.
{"material": "Im-3m Fe(111) on P-3m1 HfTe₂(0001)", "family": "joints between two conductors", "design": {"substrate": "HfTe2", "film": "Fe", "fit": 1}, "method": "One abrupt interface between two stoichiometric slabs in vacuum, at 0 K, with the film strained to the substrate. Indices are on the axes of each space group's standard setting. Each crystal was relaxed beforehand in r²SCAN+rVV10 in VASP. The learned potential PET-MAD ranked its faces and endings, and with D3 chose the arrangement, and but for magnetic metals and some other magnets set the film's thinning and inner displacements and each slab's far face, which DFT holds as they are. r²SCAN+rVV10 in our DFT code (PAW, 480 eV, dipole correction) relaxed up to 6 Å on each side of the interface, and the same atoms of each slab alone, for up to three pairs of endings. The values are those of the pair with the highest work of separation less the cost of its two cuts, which is the potential's less what the bare slabs gain in DFT.", "check_against_measurements": {"summary": "The works were compared with published values for 30 pairs. The 6 pairs of solid elements, whose values rest on estimated surface energies, were 0.27 J/m² off (root mean square), but the 24 of a metal on a carbide, nitride or boride, mostly measured as liquid drops and then raised by 28% (the median by which the solid metals' calculated surface energies exceed their liquids' measured surface tensions), were 1.3 J/m² too high on average, and their differences hardly beat predicting none (1.15 against 1.26 J/m²). The work functions of 41 faces, nearly all of elements, were 0.31 eV off, and 0.11 eV too low on average. Works between other compounds, and the distance, are unchecked. About a fifth of the library was added after this comparison: most of its magnets, ordered alloys and semimetals, every crystal of over 24 atoms, and those with Pr, Nd or a noble gas.", "properties": {"work of separation": {"bar": "missed, with an error in a change of 1.18 J/m², against a bar of 0.45 and 1.44 for predicting no change", "least_change_taken_as_resolved": "1.45 J/m²"}, "contact potential": {"bar": "missed, with an error in a change of 0.41 eV, against a bar of 0.30 and 0.82 for predicting no change", "least_change_taken_as_resolved": "0.45 eV"}}}, "warnings": ["Nothing tests how far the two crystals would react in time, or whether this interface could be grown. Other faces, endings or oxygen contents can give very different values."], "caution": "Some of these results are doubtful; see the notes after them.", "substrate": {"formula": "HfTe2", "space_group": "P-3m1", "lattice_lengths_A": [3.964, 3.964, 6.768], "face": "(0001)", "cells_in_the_ending": 1, "outer_planes_before_relaxing": "Te, Hf at 1.7 Å", "on_the_relaxed_bare_face": "each element's outermost atom lies at a depth of 0.0 Å for Te and 1.8 Å for Hf", "bare_work_function_eV": 4.85}, "film": {"formula": "Fe", "space_group": "Im-3m", "lattice_lengths_A": [2.855, 2.855, 2.855], "face": "(111)", "cells_in_the_ending": 1, "outer_planes_before_relaxing": "Fe, Fe at 0.8 Å, Fe at 1.6 Å, Fe at 2.5 Å", "note": "The lattice lengths are the unstrained crystal's, and the bare levels the strained film's.", "bare_work_function_eV": 3.84}, "fit": "1 cell of Fe(111) on 1 of HfTe₂(0001), with [1-10] along [11-20], in 13.6 Å² and 20 atoms; the film is strained by −1.8% and −1.8% in the plane and +2.0% along its normal", "values": {"work_of_separation_J_per_m2": 1.93, "shortest_distance_across_A": 2.55, "contact_potential_eV": -1.01}, "standard_errors": {}, "definitions": {"work_of_separation_J_per_m2": "The energy to part the interface into two relaxed slabs, with the film still strained.", "shortest_distance_across_A": "The shortest distance between an atom of the substrate and one of the film.", "contact_potential_eV": "The film's work function less the substrate's, on the bare faces that join."}, "search": ["the learned potential PET-MAD, with D3's dispersion, relaxed 32 placings, and has a work of separation of 2.45 J/m² for this one", "HfTe₂ ends, before relaxing and in one cell of its face, in Te, Hf at 1.7 Å", "the potential has no spin, and was given Cr in place of Fe", "in the search, ferromagnetic Fe kept its bulk's structure throughout"], "other_endings": [], "bonding": "shortest distance across 2.55 Å (Fe–Te, the film's atom first); contacts within 1.17 times their covalent radii and 0.7 Å of both atoms' shortest: Fe–Te 29.4 per nm² at 2.55–2.85 Å, Fe–Hf 7.3 per nm² at 3.48 Å", "structure": {"cell_A": [[3.964, 0.0, 0.0], [-1.982, 3.433, 0.0], [0.0, 0.0, 36.0]], "symbols": "Te Hf Te Te Hf Te Fe Fe Fe Fe Fe Fe Fe Fe Fe Fe Fe Fe Fe Fe", "substrate_atoms": 6, "positions_from_the_learned_potential_A": [[1.98, 1.14, 6.58], [1.98, 3.42, 8.33], [-0.0, 2.29, 10.08], [2.0, 1.15, 13.33], [0.02, 0.01, 15.03], [0.02, 2.29, 16.8], [0.03, 2.3, 29.42], [0.03, 0.01, 28.58], [2.01, 1.15, 27.74], [0.03, 2.3, 26.9], [0.03, 0.01, 26.06], [2.01, 1.15, 25.22], [0.03, 2.3, 24.38], [0.03, 0.01, 23.54], [2.01, 1.15, 22.7], [0.03, 2.3, 21.86], [0.03, 0.01, 21.02], [2.01, 1.15, 20.18], [0.03, 2.3, 19.34], [0.03, 0.01, 18.5]], "relaxed_positions_A": [[1.98, 1.14, 6.58], [1.98, 3.42, 8.33], [-0.0, 2.29, 10.08], [2.0, 1.15, 13.34], [0.02, 0.01, 15.06], [0.02, 2.3, 16.85], [0.02, 2.3, 29.38], [0.02, 0.01, 28.53], [2.01, 1.15, 27.69], [0.02, 2.3, 26.85], [0.02, 0.01, 26.01], [2.01, 1.15, 25.17], [0.02, 2.3, 24.33], [0.03, 0.01, 23.52], [2.01, 1.15, 22.68], [0.02, 2.3, 21.83], [0.02, 0.01, 21.0], [2.01, 1.15, 20.13], [0.02, 2.3, 19.4], [0.02, 0.01, 18.53]], "largest_force_eV_per_A": 0.075}, "notes_on_the_results": {"warnings": ["HfTe₂ has few states at its Fermi level, which its faces, strain or doping can therefore move, and it's calculated without spin–orbit coupling."]}, "run_times": ["structure search with the learned potential PET-MAD and D3 (20 atoms): 94 s on 16 vCPUs (AMD EPYC).", "r²SCAN+rVV10 relaxation of a slab in our DFT code, 3 runs (6 to 20 atoms): 17 to 236 s each on 16 vCPUs (Intel Xeon).", "r²SCAN+rVV10 single point of a slab in our DFT code, 3 runs (6 to 20 atoms): 52 to 428 s each on 16 vCPUs (Intel Xeon)."]}